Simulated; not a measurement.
{"title": "Re dissolved in Ta₂C", "series": ["Guests in Ta₂C, between the sites", "Guests in Ta₂C, on the Ta site", "Re in conducting carbides, between the sites", "Re in conducting carbides, on a metal's site"], "method": "Plane-wave PAW DFT in our DFT code, in a neutral periodic cell of the ideal crystal, of fixed size, at 0 K, with no zero-point energy or spin–orbit coupling. The learned potentials PET-MAD-S 1.6 and PET-OMat-S 1.0 proposed starting structures, and give none of the values. r²SCAN relaxed them with quicker settings: a 2×2×2 k-mesh, a smearing of 0.2 eV, coarser grids, larger cores for a host's late metals, and plane waves that fade out around 390 eV. r²SCAN's energies are single points at those structures, on a 6×6×6 mesh (interpolated from a coarser one) with that cutoff at 450 eV and a search for lower electronic and magnetic states, and are extrapolated from a smearing of 0.1 eV to none. PBEsol, RPBE and optB86b-vdW gave single points on the coarse mesh, with spin only where r²SCAN has moments and with those structures stretched to each one's own lattice, and take r²SCAN's correction for the mesh. Tantalum has 13 valence electrons.", "definitions": "A solution energy is that of putting one guest atom in the crystal, and is positive where that costs energy. The guest comes from hexagonal close-packed Re. A removed host atom goes to a reservoir at either of two limits. Each is where the host meets that pure element (body-centred cubic Ta; diamond) or, if that comes first, where the other element's vacancies cost nothing. Each method has its own limits, which are named as in r²SCAN. These are outer bounds, which ignore antisites, the host's other compounds and any that the guest would form. A relaxation volume is by how much the defect would swell the crystal at a fixed shape (which the bulk modulus also assumes), from the cell's pressure. The strain energy is roughly what that swelling would take off the solution energy, and hasn't been taken off. A route's highest saddle includes the making of any vacancy, and so is its activation energy in equilibrium, along its easiest direction. Routes and sites that aren't listed aren't compared, and may be lower.", "known_errors": "These solution energies haven't been checked against measurements. Interstitials' barriers in compounds haven't been checked against measurements. In compounds, activation energies were on average 51% off the measured ones, and 9 of 10 were too high. That misses our mark for the values. In tests, a final mesh 1.6 times as dense moved 9 solution energies by 0.03 eV on average (0.9% of their size, and 0.06 eV at most). Cells of twice the size moved 15 solution energies by 0.05 eV on average (1.4% of their size, and 0.19 eV at most). VASP in our DFT code's place moved 9 solution energies by 0.01 eV on average (0.3% of their size, and 0.03 eV at most).", "doubts": ["Some of these results are doubtful; see the notes after them."], "host": {"name": "Ta₂C", "structure": "anti-CdI₂ type", "space_group": "P-3m1 (164)", "r²SCAN lattice constants, Å": [3.11, 3.11, 4.942], "r²SCAN bulk modulus, GPa": 270, "supercell": "108 sites, at least 11.85 Å from their images", "formation energy, eV per atom": {"r²SCAN": -0.73, "PBEsol": -0.67, "RPBE": -0.66, "optB86b-vdW": -0.66}, "r²SCAN mean Bader charges, e": {"Ta": 1.0, "C": -2.01}, "r²SCAN chemical potentials, in eV from the pure elements'": {"Ta-rich": {"Ta": 0.0, "C": -2.19}, "C-rich": {"Ta": -1.1, "C": 0.0}}}, "sites": {"on the Ta site": {"solution energy, eV": {"against pure Ta": {"r²SCAN": 1.4, "PBEsol": 1.1, "RPBE": 1.2, "optB86b-vdW": 1.17}, "Ta-rich": {"r²SCAN": 1.4, "PBEsol": 1.1, "RPBE": 1.2, "optB86b-vdW": 1.17}, "C-rich": {"r²SCAN": 0.31, "PBEsol": 0.1, "RPBE": 0.21, "optB86b-vdW": 0.17}}, "agreement": "r²SCAN, PBEsol, RPBE and optB86b-vdW put its value against pure Ta from 1.10 to 1.40 eV, a spread of 21% of r²SCAN's value.", "in r²SCAN": {"guest's nearest atoms' distances, Å": {"C": [2.15, 2.15, 2.15]}, "guest's Bader charge, e": -0.16, "guest's Bader volume, Å³": 18.7, "guest's moment, μB": 0.0, "relaxation volume, Å³": -3.3, "those distances in the perfect crystal, Å": {"C": [2.19, 2.19, 2.19]}, "guest's distance from the site, Å": 0.07, "largest move of a host atom, Å": 0.02, "strain energy of the fixed cell, eV": 0.01, "atoms around the guest (x y z from it, Å)": "C 1.55 -0.90 1.18; C -1.56 -0.90 1.18; C 0.00 1.79 1.18; Ta 0.00 -1.79 2.42; Ta 1.55 0.89 2.42; Ta -1.55 0.89 2.42; Ta 1.54 0.89 -2.49; Ta 0.00 -1.78 -2.49; Ta -1.55 0.89 -2.49; Ta 1.55 -2.68 -0.07; Ta 3.09 0.00 -0.07; Ta -1.55 -2.68 -0.07; Ta 1.54 2.68 -0.07; Ta -1.55 2.68 -0.07; Ta -3.09 0.00 -0.07"}}, "added, as an interstitial": {"solution energy, eV": {"r²SCAN": 7.49, "PBEsol": 7.12, "RPBE": 7.04, "optB86b-vdW": 7.09}, "agreement": "r²SCAN, PBEsol, RPBE and optB86b-vdW put it from 7.04 to 7.49 eV, a spread of 6% of r²SCAN's value.", "in r²SCAN": {"form": "The guest lies off the sites, 2.17 Å from the nearest.", "guest's nearest atoms' distances, Å": {"Ta": [2.43, 2.43, 2.43, 2.43, 2.43, 2.43], "C": [2.43, 2.44]}, "guest's Bader charge, e": -1.69, "guest's Bader volume, Å³": 20.1, "guest's moment, μB": 0.0, "relaxation volume, Å³": 23.4, "atoms around the guest (x y z from it, Å)": "Ta 0.00 -2.02 1.35; Ta 1.75 -1.01 -1.35; Ta 1.75 1.01 1.35; Ta -1.75 -1.01 -1.35; Ta -1.75 1.01 1.35; Ta 0.00 2.02 -1.35; C 0.00 0.00 -2.43; C 0.00 0.00 2.44", "strain energy of the fixed cell, eV": 0.31}}}, "compared": {"Ta-rich": {"lowest of these sites": {"r²SCAN": "Ta site", "PBEsol": "Ta site", "RPBE": "Ta site", "optB86b-vdW": "Ta site"}, "each route's highest saddle over the guest on its lowest site, eV": {"as an interstitial": {"r²SCAN": 8.8, "PBEsol": 8.84, "RPBE": 8.55, "optB86b-vdW": 8.61}, "by Ta vacancies": {"r²SCAN": 9.06, "PBEsol": 9.09, "RPBE": 8.49, "optB86b-vdW": 8.75}}, "lowest of these routes": {"r²SCAN": "as an interstitial", "PBEsol": "as an interstitial", "RPBE": "by Ta vacancies", "optB86b-vdW": "as an interstitial"}}, "C-rich": {"lowest of these sites": {"r²SCAN": "Ta site", "PBEsol": "Ta site", "RPBE": "Ta site", "optB86b-vdW": "Ta site"}, "each route's highest saddle over the guest on its lowest site, eV": {"as an interstitial": {"r²SCAN": 9.89, "PBEsol": 9.84, "RPBE": 9.55, "optB86b-vdW": 9.61}, "by Ta vacancies": {"r²SCAN": 7.96, "PBEsol": 8.09, "RPBE": 7.5, "optB86b-vdW": 7.75}}, "lowest of these routes": {"r²SCAN": "by Ta vacancies", "PBEsol": "by Ta vacancies", "RPBE": "by Ta vacancies", "optB86b-vdW": "by Ta vacancies"}}}, "notes_on_the_results": {"doubts": ["The route by Ta vacancies has doubts, which its own record lists."]}, "run_times": ["r²SCAN relaxation of the perfect supercell, in our DFT code (108 atoms): 64 s on 16 vCPUs (AMD EPYC).", "r²SCAN single points at the full cutoff, on the fine mesh with a search for lower electronic states, and on the coarse mesh, in our DFT code (108 atoms): 654 s on 16 vCPUs (AMD EPYC).", "single points in PBEsol, RPBE, optB86b-vdW, in our DFT code (108 atoms): 95 s on 8 vCPUs (AMD EPYC).", "relaxations of a reference crystal or molecule in each functional, in our DFT code, 8 runs (1 to 8 atoms): 5 to 25 s each on 8 vCPUs (AMD EPYC).", "a search for single sites' forms with the learned potential PET-OMat-S 1.0, which only proposes structures (108 atoms): 35 s on 4 vCPUs (Intel Xeon).", "r²SCAN relaxations of one site, in our DFT code (108 atoms): 203 s on 8 vCPUs (AMD EPYC 9755).", "r²SCAN single points at the full cutoff, on the fine mesh with a search for lower electronic states, and on the coarse mesh, in our DFT code, 4 runs (108 to 109 atoms): 31 to 37 s each on one H100.", "single points in PBEsol, RPBE, optB86b-vdW, in our DFT code, 2 runs (108 to 109 atoms): 10 to 22 s each on one H100.", "a search for forms and paths with the learned potential PET-OMat-S 1.0, which only proposes structures, 2 runs (109 atoms): 1,322 to 2,457 s each on 8 vCPUs (AMD EPYC).", "a stretch of the search for the lowest path, which is many r²SCAN relaxations and elastic bands, in our DFT code (109 atoms): 325 s on one H100."]}